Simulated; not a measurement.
{"formula": "NaH6TeO6F", "space_group": "R3", "property": "lattice thermal conductivity", "of": {"temperature_K": 600}, "method": {"name": "the phonons' Boltzmann equation with three-phonon, four-phonon and isotope scattering, and wave-like tunnelling between branches, on forces from r²SCAN+rVV10", "program": "The DFT code, phono3py 4.13 and FourPhonon 1.3, with our own scripts for the force constants", "known_error": "In our tests near 300 K, some in PBEsol, crystals that were too anharmonic for this method or had imaginary modes came out at 0.3 to 4 times the measured value."}, "notes": ["The crystal is taken as perfectly ordered, and any mixing of its elements on one kind of site, as in a solid solution, would usually lower the conductivity, and greatly if their masses differ widely.", "An element's sites are numbered in the order in which the structure lists them.", "Wavevectors q are in the reciprocal axes of the conventional cell.", "The values leave out spin–orbit coupling.", "The remaining notes are on the crystal's structure and ground state.", "The gap in r²SCAN+rVV10 is typically 20 to 30% too narrow, by our tests."], "caution": "Some of these results are doubtful; see the notes after them.", "values": {"conductivity_W_per_m_K": null}, "structure": {"cell": {"a": 5.929, "c": 13.414}, "sites": [["Na", "3a", 0, 0, 0], ["H", "9b", 0.016, 0.5404, 0.8991], ["H", "9b", 0.1091, 0.4097, 0.463], ["Te", "3a", 0, 0, 0.3715], ["O", "9b", 0.0208, 0.7391, 0.2938], ["O", "9b", 0.0978, 0.3748, 0.1196], ["F", "3a", 0, 0, 0.8214]], "relaxed_in": "r²SCAN+rVV10", "starting_structure": "a calculated one from the Materials Project"}, "ground_state": {"method": "r²SCAN+rVV10", "program": "dft", "energy_above_hull_meV_per_atom": 0, "magnetic_order": "none"}, "notes_on_the_results": {"notes": ["The conductivity isn't settled, since the calculation gives its phonons a mean width of 18.2% of their frequencies, counting none as over 100%, which is too wide for the method, whose limit is 8%. That width may be the method's error, since the crystal has stiff bonds, with phonons up to 3385 cm⁻¹, and where such bonds swing, as in a molecular ion, this method can overstate four-phonon scattering. Without four-phonon scattering, whose calculated rates are unsure once they are so high, the mean width would be 4.9%. The fitted force constants give no imaginary phonon.", "Much of the heat would pass by tunnelling between modes, which this method overestimates in a crystal of weakly bound layers, chains or molecules. The solution itself came to 1.67 W/(m K), as a mean over directions. That and the figures below may be far off, and count as no values. In our tests, crystals that were too anharmonic mostly came out at 0.4 to 0.9 times their measured conductivities, but CuI at 4 times. The force constants were fitted to the forces in 92 randomly displaced supercells, with Born charges found by perturbation theory with r²SCAN.", "By direction, the solution came to 1.56 W/(m K) in the plane of a and b, and 1.89 along c. The lowest isn't settled, since much of it is tunnelling between modes, which this method overestimates across weakly bound layers or chains.", "The heat capacity is 3.34 MJ/(m³ K). In displacements as large as classical thermal motion's, the cubic forces are 28% of the harmonic ones. The strongest bonds set that figure, which says little of a loosely held atom. Over all the modes, most of which carry little heat, the phonons' widths are on average 18.2% of their frequencies, and would be 4.9% without four-phonon scattering. Four-phonon collisions make 25% of the scattering of those that carry the heat.", "Half of the heat is carried by phonons below 50 cm⁻¹, and nine tenths below 121, in a spectrum that reaches 3385 and whose widest gap runs from 1297 to 2666. Half is carried by free paths of over 6.2 nm, in modes that hold 0.66% of the heat capacity. Half is carried by phonons that are faster than 2.5 km/s, and half by those that live longer than 2.5 ps. These medians follow whichever modes still carry the heat, so more scattering can raise them.", "By frequency, in steps of 25 cm⁻¹ from zero, the shares of the heat are 11, 39, 28, 10, 3, 2, 2, 1 and 1%, with 4% above 225. By branch, counted from the lowest at each wavevector, the first 6 carry 34, 27, 28, 3, 2 and 1%, and the other 39 together 7%.", "These are the 8 modes with the largest shares of the heat on this mesh of 441 wavevectors, each with its number of equivalent wavevectors, its frequency, speed and lifetime, and their joint share: branch 1 at q = (1/7, 0, 0), ×6, 21 cm⁻¹, 2.7 km/s, 10 ps, 6.8%; branch 3 at q = (1/7, 0, 0), ×6, 41 cm⁻¹, 4.2 km/s, 4.0 ps, 6.6%; branch 2 at q = (1/7, 0, 0), ×6, 26 cm⁻¹, 2.8 km/s, 7.5 ps, 5.3%; branch 3 at q = (1/7, 0, 1/3), ×6, 58 cm⁻¹, 4.4 km/s, 2.8 ps, 4.2%; branch 3 at q = (0, 0, 1/3), ×2, 45 cm⁻¹, 5.3 km/s, 4.3 ps, 3.5%; branch 1 at q = (1/7, 0, 1/3), ×6, 29 cm⁻¹, 2.9 km/s, 5.4 ps, 3.4%; branch 2 at q = (0, 1/7, 1/3), ×6, 32 cm⁻¹, 2.4 km/s, 6.7 ps, 3.1%; branch 1 at q = (0, 1/7, 1/3), ×6, 24 cm⁻¹, 2.4 km/s, 6.7 ps, 3.0%. The modes nearest Γ also stand for the longer waves that the mesh misses, so their shares, and those of the lowest frequencies, depend on the mesh. The four-phonon rates are sampled at random, so the lifetime and share of a mode that is scattered mostly that way can be far off.", "It would be 20% higher without four-phonon scattering, the same with one isotope of each element, and the same by relaxation times, which treat every collision as resisting the flow. Tunnelling between modes gives 50% of it, or 0.84 W/(m K), which is left out of the shares of the heat above. Our own correction for the longest sound waves, which phono3py's mesh samples poorly, gives 9% of the conductivity. In grains of 100 nm, whose walls scatter every phonon, it is 1.58 W/(m K), or 95% as much. That includes 0.84 W/(m K) of tunnelling, which was calculated again with the walls' scattering added to the modes' widths. Of the heat in those grains, tunnelling aside, half is carried below 53 cm⁻¹ and nine tenths below 130, and the lowest three branches carry 87%. Tunnelling isn't calculated again for the mean values without four-phonon scattering and with one isotope of each element, but is held at 0.84 W/(m K).", "By the fitted force constants, the lowest optical mode at Γ is 133 cm⁻¹, moving the atoms mostly along c, with 73% of its kinetic energy on Na and 10% on Te; and the lowest mode of the waves that double the cell, at q = (0, 1/2, 1), is 60 cm⁻¹, moving the atoms mostly perpendicular to c, with 50% of its kinetic energy on Te and 34% on O (18% on O2 and 15% on O1). A mode can be low because its atoms are heavy, so these shares needn't show which atom is held most loosely.", "At 600 K its phonons are strongly damped. Heat then also shifts their frequencies, which is left out, and can change the value by a third or more. The widths and the four-phonon share may be too high, and the conductivity too low, since the crystal has stiff bonds, with phonons up to 3385 cm⁻¹, and where such bonds swing, as in a molecular ion, this method can overstate four-phonon scattering. Hydrogen's zero-point motion is large, and its effect on the force constants is left out. In our test, r²SCAN gave LiH 1.5 times its measured conductivity, and NaH 3 times a pressed pellet's.", "A separate calculation of its harmonic spectrum, by frozen waves, found no imaginary mode at its own wavevectors."]}, "run_times": {"this_property": ["Drawing of randomly displaced supercells: 2 s on 4 vCPUs (AMD EPYC).", "r²SCAN+rVV10 single point, 16 runs: from 10 s (45 atoms, 6 k-points) to 16 s (60 atoms, 4 k-points) on 4 vCPUs (AMD EPYC), summing to 3.2 min.", "r²SCAN+rVV10 single point, 80 runs: from 5 s (45 atoms, 12 k-points) to 14 s (75 atoms, 2×2×2 k-mesh) on 16 vCPUs, summing to 11 min.", "r²SCAN DFPT permittivity and Born charges with their ground state (15 atoms, 4×4×4 k-mesh, further k-points of its own for the field's response): 8 s on 16 vCPUs (AMD EPYC).", "phono3py and FourPhonon, phonon Boltzmann transport with three-phonon scattering and randomly sampled four-phonon processes, after a fit of force constants to given forces (15 atoms, 441 three-phonon q-points): 4.1 min on 16 vCPUs (AMD EPYC).", "Together these used 4.3 vCPU-hours."]}}